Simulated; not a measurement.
{"formula": "Ce5ON4", "space_group": "Immm", "property": "relaxed structure and formation energy", "method": {"name": "r²SCAN", "program": "dft", "known_error": "On compounds other than oxides and halides in our tests, it missed measured formation enthalpies by 0.06 eV per atom and volumes by 1.6% on average. Its competing phases and elements may have used any of our builds. Put on one zero, their energies agreed within 0.13 meV per atom in nine of ten, but about one magnetic run in fifty ended in another state."}, "notes": ["A learned potential took the relaxation's first steps, and DFT finished it. No distortion of lower symmetry was looked for, except any that an order of spins or orbitals brings, so the crystal may be unstable against one.", "The hull is built from a list of measured and predicted phases of these elements, in the same method. Most of those were relaxed by a learned potential and then loosely by DFT, which in a few left the potential's cell as it was.", "The states at the Fermi level are averaged over about 0.1 eV.", "A label such as Ce1 counts that element's sites, in the structure's order.", "The formation energy is relative to fcc Ce, O₂ molecules and N₂ molecules.", "Our list of phases has no other structure of this formula, so none was compared.", "r²SCAN leaves the 4f electron of trivalent Ce at the Fermi level, which can make an insulator a metal. A partly filled 4f shell has several states in r²SCAN, and a calculation can end in one that is up to 0.1 eV per atom above the lowest.", "r²SCAN can give a metal moments that are too large, or that the real one lacks, and can choose the wrong order.", "The moment on Ce is the spin alone, without the orbital moment, which opposes the spin and is usually larger."], "caution": "Some of these results are doubtful; see the notes after them.", "structure": {"cell": {"a": 3.586, "b": 5.085, "c": 17.937}, "sites": [["Ce", "2a", 0, 0, 0], ["Ce", "4i", 0, 0, 0.2], ["Ce", "4i", 0, 0, 0.3981], ["O", "2d", 0.5, 0, 0.5], ["N", "4j", 0.5, 0, 0.0992], ["N", "4j", 0.5, 0, 0.3021]], "relaxed_in": "r²SCAN", "before_relaxation": {"source": "a calculated one from the Alexandria database", "space_group": "Immm", "cell": {"a": 3.559, "b": 5.034, "c": 17.8}, "sites": [["Ce", "2a", 0, 0, 0], ["Ce", "4i", 0, 0, 0.2], ["Ce", "4i", 0, 0, 0.3988], ["O", "2d", 0.5, 0, 0.5], ["N", "4j", 0.5, 0, 0.0992], ["N", "4j", 0.5, 0, 0.302]]}}, "values": {"formation_energy_eV_per_atom": -2.004, "energy_above_hull_meV_per_atom": 4, "cohesive_energy_eV_per_atom": 6.19, "band_gap_eV": 0.0, "states_at_fermi_level_per_eV_per_atom": 0.65, "unenhanced_sommerfeld_coefficient_mJ_per_K2_per_mol_of_atoms": 1.53, "density_g_per_cm3": 7.84, "volume_Å3_per_atom": 16.35, "magnetic_order": "antiferromagnetic", "kind_of_order_is_decided_in_this_method": false, "net_moment_μB_per_formula_unit": 0.0, "dimensions_of_bonding": 3, "is_polar": false, "nearest_neighbours_Å": {"Ce–N": 2.49, "Ce–O": 2.54}, "neighbours": {"Ce1": "4 N at 2.53 Å and 2 O at 2.54 Å [CeN₄O₂ octahedron]", "Ce2": "6 N (2 at 2.54, 2 at 2.55 and 2 at 2.56 Å) [CeN₆ octahedron]", "Ce3": "4 N (2 at 2.49 and 2 at 2.54 Å) and 2 O at 2.56 Å [CeN₄O₂ octahedron]", "O": "6 Ce (2 at 2.54 and 4 at 2.56 Å)", "N1": "6 Ce (2 at 2.53, 2 at 2.54 and 2 at 2.55 Å)", "N2": "6 Ce (2 at 2.49, 2 at 2.54 and 2 at 2.56 Å)"}, "shortest_distances_of_other_pairs_Å": {"Ce–Ce": 3.55}, "lowest_mixture_of_other_formulas": [{"formula": "Ce6ON5", "space_group": "C2/m", "share_of_atoms": 0.6, "formation_energy_eV_per_atom": -1.958, "structure_is_from": "Alexandria"}, {"formula": "Ce4ON3", "space_group": "Cmmm", "share_of_atoms": 0.4, "formation_energy_eV_per_atom": -2.083, "structure_is_from": "Alexandria"}], "energy_above_that_mixture_meV_per_atom": 4}, "notes_on_the_results": {"notes": ["Through their 2 O and 4 N, Ce1 and Ce3 each share edges with 12 Ce, and corners with 6 Ce (Ce–N/O–Ce 178 to 180°). Through its 6 N, Ce2 shares edges with 12 Ce, and corners with 6 Ce (Ce–N–Ce 178 to 180°).", "The relaxed crystal is itself among the listed phases, one from Alexandria.", "The magnetic order is undecided, since the lowest states are too close to rank with confidence."]}, "run_times": {"relaxation_and_ground_state": ["The learned potential PET-MAD, first guess at the structure, which DFT may not use (10 atoms): 18 s on 4 vCPUs (AMD EPYC).", "r²SCAN single point, 2 runs (10 atoms): 18 s (64 k-points, spin-polarised) and 21 s (336 k-points, light settings) on 4 vCPUs (Intel Xeon).", "r²SCAN single point, 35 runs (spin-polarised): from 5 s (10 atoms, 336 k-points, light settings) to 59 s (20 atoms, 400 k-points) on 16 vCPUs, summing to 14 min.", "r²SCAN relaxation, 3 runs (spin-polarised): from 28 s (10 atoms, 288 k-points, 6 steps) to 55 s (20 atoms, 400 k-points, 4 steps) on 16 vCPUs (Intel Xeon), summing to 1.9 min.", "r²SCAN single point with band energies (20 atoms, 400 k-points, bands at 158 k-points, spin-polarised): 83 s on 16 vCPUs (Intel Xeon).", "Together these used 4.7 vCPU-hours."]}}